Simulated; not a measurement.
{"formula": "Tl3ScPu2S6", "space_group": "C2/m", "property": "refractive index and optical absorption", "method": {"name": "r²SCAN+rVV10 by independent particles, moved to HSE06's gap, without excitons, local fields, phonons or spin–orbit coupling", "program": "dft", "known_error": "We have no test on magnets, and in our tests on 54 other crystals with direct gaps over 1.2 eV, it missed the refractive index measured below the gap by 3% on average."}, "notes": ["Spin–orbit coupling, which is left out, splits a partly filled f shell, and may change the gap and this spectrum markedly.", "The onsets share the error of HSE06's gap. We have no test on such magnets, and in our tests on four magnetic dioxides of actinides HSE06 missed the measured gap by 0.3 eV on average.", "The remaining notes are on the crystal's structure and ground state.", "A partly filled 5f shell has several states in r²SCAN, and a calculation can end in one that is up to 0.1 eV per atom above the lowest, with another gap and another ranking of the magnetic orders.", "r²SCAN puts the filled 5f levels of plutonium too high and the empty ones too low, so the real gap may be much wider than r²SCAN's.", "With spin–orbit coupling a gap in r²SCAN+rVV10 is usually too narrow, so it needn't be nearer the real one than the gap without.", "r²SCAN+rVV10 can choose the wrong magnetic order, or give one to a crystal that really has none."], "caution": "The crystal's structure or ground state is in some doubt; see the notes after the results.", "structure": {"cell": {"a": 6.937, "b": 11.973, "c": 7.73, "beta": 107.27}, "sites": [["Tl", "2a", 0, 0, 0], ["Tl", "4g", 0, 0.3304, 0], ["Sc", "2d", 0, 0.5, 0.5], ["Pu", "4h", 0, 0.1663, 0.5], ["S", "4i", 0.2516, 0, 0.7011], ["S", "8j", 0.223, 0.3424, 0.6959]], "relaxed_in": "r²SCAN+rVV10", "starting_structure": "a calculated one from the Alexandria database"}, "values": {"refractive_index_at_long_wavelengths": 2.61, "electronic_permittivity": 6.83, "refractive_index_at_589_nm": 2.86, "refractive_index_at_589_nm_by_polarisation": {"perpendicular to the ab plane": 2.76, "along a": 2.87, "along b": 2.94}, "birefringence_at_long_wavelengths": 0.061, "birefringence_at_589_nm": 0.174, "abbe_number": null, "onset_of_direct_absorption_at_1_per_μm_eV": 2.23, "onset_above_band_gap_eV": 0.0, "onset_of_direct_absorption_at_10_per_μm_eV": 3.05, "direct_absorption_at_589_nm_per_μm": 0, "efficiency_of_an_ideal_solar_cell_0.5_μm_thick_by_direct_absorption_percent": 17.2}, "ground_state": {"method": "r²SCAN+rVV10", "program": "dft", "energy_above_hull_meV_per_atom": 9, "magnetic_order": "antiferromagnetic"}, "notes_on_the_results": {"notes": ["Every transition is moved up by 1.38 eV, which makes the least direct gap 2.23 eV, as in HSE06. That is also its band gap.", "The transition across r²SCAN+rVV10's least direct gap is forbidden or nearly so: its Kane energy 2|p|²/m is under 0.01 eV. The first transition at that point whose mean Kane energy is 1 eV or more lies 2.23 eV higher.", "The polarisations' onsets lie close together: their spread, from where one reaches 1 per μm to where all do, is 0.03 eV.", "Up to 9 eV, the mean ε₂, smoothed by 0.1 eV, has peaks of 0.96 at 2.5 eV and 12 at 6.0 eV.", "The mean index rises by 0.0881 from 656 to 486 nm, for an Abbe number of 21.1, which doesn't count, since the crystal absorbs at or near those wavelengths.", "Sunlight (AM1.5G) offers 10.2 mA/cm² above the band gap of 2.23 eV, of which a film 500 nm thick on a mirror, with no reflection at its front, absorbs 9.7. With only the radiative loss of a perfect absorber with that gap, a film's efficiency would be 17.2%. That is as uncertain as the absorption near the edge.", "The shift exceeds the gap that it corrects, so the strength of the absorption near the edge is uncertain. Where that absorption is strong, the index is uncertain too, even at long wavelengths. In a magnet one shift for all transitions is crude, and those within an ion's own shell, which colour many such crystals, are missing. Its magnetic order, with its orbitals, has less symmetry than the given structure, and so adds to any difference between polarisations. Domains, or warmth, would average that part out. With Tl and Pu, spin–orbit coupling could lower the edge by anything from almost nothing to about 1.2 eV, and no value from this spectrum is corrected for that. If p, d or f levels of Tl and Pu form a band edge, spin–orbit coupling mixes them, which can brighten a weak or forbidden transition, though not one that parity forbids. r²SCAN+rVV10 misplaces the f levels of Pu, so the transitions from or to them are unreliable.", "The remaining notes are on the crystal's structure and ground state.", "The ground state's moments on plutonium are the spins alone, without the orbital moments that spin–orbit coupling brings. The real moments on plutonium, and their order, may be quite different, or they may vanish.", "In its magnetic order, a distortion shifts atoms by up to 0.02 Å, which is averaged out in the structure that is given.", "The ground state's band edges weren't searched for again with spin–orbit coupling, so its gap with that may be too wide."]}, "run_times": {"this_property": ["HSE06 single point with band energies, with its SCF unconverged, 2 runs (48 atoms, 4 k-points, bands at 7 k-points, spin-polarised): 6.7 to 7.4 min each on 32 vCPUs.", "PBEsol+U single point, with its SCF unconverged, 2 runs (48 atoms, 4 k-points, spin-polarised): 5.1 to 8.1 min each on 4 vCPUs.", "PBEsol+U single point (48 atoms, 4 k-points, spin-polarised): 4.3 min on 16 vCPUs (AMD EPYC).", "PBEsol+U search for the lowest filling of the orbitals, with its SCF unconverged (48 atoms, 4 k-points, spin-polarised, light settings): 20 min on 4 vCPUs (Intel Xeon).", "HSE06 single point with band energies (48 atoms, 4 k-points, bands at 7 k-points, spin-polarised): 56 min on 32 vCPUs (Intel Xeon).", "r²SCAN+rVV10 single point with independent-particle optics, 2 runs (48 atoms, 48 k-points, spin-polarised): 20 min (1 k-point for the optics, 187 empty bands) and 2.1 h (337 empty bands, k·p interpolation between the k-points) on 32 vCPUs (AMD EPYC).", "Together these used 119 vCPU-hours."]}}